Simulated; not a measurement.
{"formula": "NaSnICl2", "space_group": "P2_1/m", "property": "spin–orbit splittings at the band edges", "method": {"name": "r²SCAN with spin–orbit coupling", "program": "dft", "known_error": "In our tests on 11 semiconductors with no atom heavier than tellurium, r²SCAN's split-off energies were typically 5% under the measured ones (in Carrier and Wei, arXiv:cond-mat/0403409), while its gaps are usually too narrow, and its spin splittings have had only one test against measurement (Sakano et al., arXiv:1205.3005)."}, "notes": ["The bands, and so the gap, were made self-consistent with spin–orbit coupling, with no atom moved.", "The crystal has an inversion, which with time reversal keeps every level twofold, so no band's spins are split.", "Coordinates of k are in the reciprocal axes of the conventional cell.", "The remaining notes are on the crystal's structure and ground state.", "The gap of a halide in r²SCAN+rVV10 is typically 25 to 35% too narrow, by our tests.", "With spin–orbit coupling a gap in r²SCAN+rVV10 is usually too narrow, so it needn't be nearer the real one than the gap without."], "caution": "The crystal's structure or ground state is in some doubt; see the notes after the results.", "values": {"r²SCAN_gap_without_the_coupling_eV": 3.06, "r²SCAN_gap_with_the_coupling_eV": 2.94, "valence_top_at": "near k = (0.21, 0, 0.06)", "conduction_bottom_at": "near k = (0, 0.33, 0)", "valence_spin_splitting_meV": 0, "valence_spin_splitting_coefficient_α_eV_Å": 0, "conduction_spin_splitting_meV": 0, "conduction_spin_splitting_coefficient_α_eV_Å": 0}, "structure": {"cell": {"a": 11.459, "b": 4.188, "c": 6.61, "beta": 101.08}, "sites": [["Na", "2e", 0.023, 0.25, 0.2447], ["Sn", "2e", 0.3016, 0.25, 0.9522], ["I", "2e", 0.5919, 0.25, 0.2963], ["Cl", "2e", 0.1179, 0.25, 0.6553], ["Cl", "2e", 0.8478, 0.25, -0.1101]], "relaxed_in": "r²SCAN+rVV10", "starting_structure": "a calculated one from the Alexandria database"}, "ground_state": {"method": "r²SCAN+rVV10", "program": "dft", "energy_above_hull_meV_per_atom": 45, "magnetic_order": "none"}, "notes_on_the_results": {"notes": ["Without the coupling, neither edge is a threefold level that lies clear of the other bands, so no split-off energy is given.", "The remaining notes are on the crystal's structure and ground state.", "The crystal's relaxation moved far from the starting structure."]}, "run_times": {"this_property": ["r²SCAN single point, 2 runs (10 atoms): 10 s (36 k-points) and 20 s (140 k-points) on 4 vCPUs (Intel Xeon).", "r²SCAN single point with band energies (10 atoms, 36 k-points, bands at 93 k-points): 10 s on 16 vCPUs (Intel Xeon).", "r²SCAN single point with band energies, 2 runs (10 atoms, 36 k-points): 11 s (bands at 11 k-points) and 20 s (bands at 41 k-points) on 4 vCPUs (Intel Xeon).", "r²SCAN+SOC single point with band energies (10 atoms, 36 k-points, with a search for the band edges over many further k-points): 8 s on 16 vCPUs (AMD EPYC).", "Together these used 8.9 vCPU-minutes."]}}